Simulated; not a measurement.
{"formula": "LiMgVO4", "space_group": "Cmcm", "property": "dielectric response", "method": {"name": "r²SCAN perturbation theory, at 0 K", "program": "dft", "known_error": "In our tests against measurements, in r²SCAN, electronic permittivities under 5, in transition metals' compounds, were typically 10% off (4 crystals), and static ones under 20 were 4% off (85, mostly measured at room temperature)."}, "notes": ["The indices and the reflectance, at normal incidence, hold well below the gap and above the vibrations, and the polarisability is by Clausius and Mossotti's relation. A single permittivity is a mean over directions, and the single index and the reflectance follow from the mean electronic permittivity. The principal indices are listed lowest first, and the birefringence is their spread.", "Tensors have x along a and y in the plane of a and b, and a Born tensor is that of the atom at its site's listed position, with a row for each direction of the field. An element's sites are numbered in the structure's order.", "The listed frequencies are harmonic, at Γ and transverse, with each degenerate set given once. Stability away from Γ wasn't calculated.", "The remaining notes are on the crystal's structure and ground state.", "In a chromate or an alkali metal's vanadate, the gap in r²SCAN can be too wide, as four were by 15 to 23% in our tests."], "values": {"static_permittivity": 8.92, "electronic_permittivity": 3.41, "ionic_permittivity": 5.51, "refractive_index": 1.85, "principal_refractive_indices": [1.84, 1.841, 1.861], "birefringence": 0.021, "reflectance_below_the_gap": 0.089, "electronic_polarisability_Å3_per_formula_unit": 7.97, "static_permittivity_tensor": [[11.5, 0, 0], [0, 8.17, 0], [0, 0, 7.06]], "electronic_permittivity_tensor": [[3.39, 0, 0], [0, 3.46, 0], [0, 0, 3.38]], "born_charges_e": [{"site": "Li", "mean": 1.09, "tensor": [[0.86, 0, 0], [0, 1.1, 0], [0, 0, 1.3]]}, {"site": "Mg", "mean": 2.49, "tensor": [[2.83, 0, 0], [0, 2.54, 0.75], [0, -0.58, 2.09]]}, {"site": "V", "mean": 3.34, "tensor": [[3.12, 0, 0], [0, 3.47, 0], [0, 0, 3.44]]}, {"site": "O1", "mean": -1.66, "tensor": [[-0.94, 0, 0], [0, -1.76, -0.77], [0, -1.01, -2.27]]}, {"site": "O2", "mean": -1.8, "tensor": [[-2.47, 0.91, 0], [0.85, -1.8, 0], [0, 0, -1.15]]}], "infrared_active_frequencies_cm-1": [193, 215, 231, 256, 318, 327, 338, 359, 381, 387, 405, 441, 489, 504, 758, 797, 862, 919], "permittivity_that_each_adds": [1.33, 0.17, 0.05, 0.08, 0.88, 0.89, 0.12, 0.38, 0.0, 0.12, 0.04, 0.12, 0.18, 0.27, 0.34, 0.16, 0.29, 0.09], "other_optical_frequencies_cm-1": [116, 158, 202, 210, 210, 235, 246, 270, 318, 348, 373, 395, 397, 418, 419, 498, 517, 732, 796, 896, 914], "highest_polar_longitudinal_frequency_cm-1": 985}, "structure": {"cell": {"a": 5.624, "b": 8.571, "c": 6.216}, "sites": [["Li", "4c", 0, 0.3376, 0.25], ["Mg", "4a", 0, 0, 0], ["V", "4c", 0, 0.6455, 0.25], ["O", "8f", 0, 0.241, 0.5298], ["O", "8g", 0.2448, 0.5199, 0.25]], "relaxed_in": "r²SCAN", "starting_structure": "a measured one from the Crystallography Open Database"}, "measured": ["The measured static permittivity is 9.1, by microwave dielectric measurement, on a dense ceramic (Li et al., Ceramics International, 2015).", "A static permittivity can change greatly with temperature where a phonon is soft."], "ground_state": {"method": "r²SCAN", "program": "dft", "energy_above_hull_meV_per_atom": 0, "magnetic_order": "none"}, "notes_on_the_results": {"notes": ["Of the 5.51 that the ions add to the mean permittivity, 1.33 comes from the vibration at 193 cm⁻¹ (kinetic energy 53% O and 40% Li), 0.89 from that at 327 cm⁻¹ (64% Mg and 25% O) and 0.88 from that at 318 cm⁻¹ (67% Mg, 23% O and 10% V). The polar vibrations' mean frequency, weighted by what each adds and taken over inverse squares, is 286 cm⁻¹.", "The lowest optical vibration's kinetic energy is 46% O, 44% V and 11% Li, and the highest one's 85% O and 14% V.", "The structure's symmetry forbids piezoelectricity."]}, "run_times": {"this_property": ["r²SCAN DFPT Γ-point phonons, permittivity and Born charges with their ground state (14 atoms, 60 k-points, further k-points of its own for the field's response): 40 s on 16 vCPUs (AMD EPYC)."]}}